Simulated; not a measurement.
{"formula": "K2S2O7", "space_group": "C2/c", "property": "lattice thermal conductivity", "of": {"temperature_K": 600}, "method": {"name": "the phonons' Boltzmann equation with three-phonon, four-phonon and isotope scattering, and wave-like tunnelling between branches, on forces from r²SCAN", "program": "The DFT code, phono3py 4.13 and FourPhonon 1.3, with our own scripts for the force constants", "known_error": "In our tests near 300 K, some in PBEsol, crystals that were too anharmonic for this method or had imaginary modes came out at 0.3 to 4 times the measured value."}, "notes": ["An element's sites are numbered in the order in which the structure lists them.", "Wavevectors q are in the reciprocal axes of the conventional cell.", "The remaining notes are on the crystal's structure and ground state.", "The gap in r²SCAN is typically 20 to 30% too narrow, by our tests."], "caution": "Some of these results are doubtful; see the notes after them.", "values": {"conductivity_W_per_m_K": null}, "structure": {"cell": {"a": 12.313, "b": 7.302, "c": 7.287, "beta": 93.51}, "sites": [["K", "8f", 0.1469, 0.1479, 0.3567], ["S", "8f", 0.1026, 0.3188, 0.8608], ["O", "4e", 0, 0.5757, 0.25], ["O", "8f", 0.0568, 0.2108, 0.0045], ["O", "8f", 0.1525, 0.2056, 0.725], ["O", "8f", 0.1681, 0.473, 0.9238]], "relaxed_in": "r²SCAN", "starting_structure": "a calculated one from the Materials Project"}, "ground_state": {"method": "r²SCAN", "program": "dft", "energy_above_hull_meV_per_atom": 0, "magnetic_order": "none"}, "notes_on_the_results": {"notes": ["The conductivity isn't settled, since at 600 K the calculated widths of its phonons are on average 39.6% of their frequencies, counting none as over 100%, and we trust this perturbation theory only up to 8%. Without four-phonon scattering, whose calculated rates are unsure once they are so high, the mean width would be 8.8%. The fitted force constants give no imaginary phonon.", "The solution itself came to 0.99 W/(m K), as a mean over directions. That and the figures below may be far off, and count as no values. In our tests, crystals that were too anharmonic mostly came out at 0.4 to 0.9 times their measured conductivities, but CuI at 4 times. The force constants were fitted to the forces in 70 randomly displaced supercells, with Born charges found by perturbation theory with r²SCAN.", "By direction, the solution came to 0.95 W/(m K) along a, 1.02 along b and 1.02 along c, and its principal values are 0.88, 1.02 and 1.07. The lowest lies 32° from the normal to b and c.", "The heat capacity is 2.41 MJ/(m³ K). In displacements as large as classical thermal motion's, the cubic forces are 20% of the harmonic ones. The strongest bonds set that figure, which says little of a loosely held atom. Over all the modes, most of which carry little heat, the phonons' widths are on average 39.6% of their frequencies, and would be 8.8% without four-phonon scattering. Four-phonon collisions make 63% of the scattering of those that carry the heat.", "Half of the heat is carried by phonons below 556 cm⁻¹, and nine tenths below 736, in a spectrum that reaches 1341 and whose widest gap runs from 791 to 1043. Half is carried by free paths of over 0.99 nm, in modes that hold 1.3% of the heat capacity. Half is carried by phonons that are faster than 2.1 km/s, and half by those that live longer than 0.49 ps. These medians follow whichever modes still carry the heat, so more scattering can raise them.", "By frequency, in steps of 100 cm⁻¹ from zero, the shares of the heat are 38, 8, 0, 0, 0, 40, 0 and 12%, with 2% above 800. By branch, counted from the lowest at each wavevector, the first 6 carry 9, 14, 5, 6, 2 and 1%, and the other 60 together 64%.", "These are the 8 modes with the largest shares of the heat on this mesh of 294 wavevectors, each with its number of equivalent wavevectors, its frequency, speed and lifetime, and their joint share: branch 45 at q = (0, 1/7, 1/7), ×4, 557 cm⁻¹, 5.2 km/s, 0.87 ps, 3.7%; branch 2 at q = (0, 0, 1/7), ×2, 14 cm⁻¹, 2.3 km/s, 4.3 ps, 3.0%; branch 4 at q = (1/3, 0, 0), ×2, 39 cm⁻¹, 4.3 km/s, 0.79 ps, 2.8%; branch 2 at q = (0, 1/7, 1/7), ×4, 26 cm⁻¹, 2.7 km/s, 0.85 ps, 1.5%; branch 54 at q = (0, 0, 1/7), ×2, 739 cm⁻¹, 9.4 km/s, 0.22 ps, 1.4%; branch 45 at q = (0, 0, 1/7), ×2, 562 cm⁻¹, 6.0 km/s, 0.49 ps, 1.4%; branch 47 at q = (1/3, 2/7, 1/7), ×4, 582 cm⁻¹, 3.0 km/s, 0.96 ps, 1.4%; branch 2 at q = (1/3, 0, 1/7), ×2, 32 cm⁻¹, 2.9 km/s, 1.2 ps, 1.4%. The modes nearest Γ also stand for the longer waves that the mesh misses, so their shares, and those of the lowest frequencies, depend on the mesh. The four-phonon rates are sampled at random, so the lifetime and share of a mode that is scattered mostly that way can be far off.", "It would be 33% higher without four-phonon scattering, the same with one isotope of each element, and the same by relaxation times, which treat every collision as resisting the flow. Tunnelling between modes gives 89% of it, or 0.89 W/(m K), which is left out of the shares of the heat above. In grains of 100 nm, whose walls scatter every phonon, it is 0.99 W/(m K), or 100% as much. That includes 0.89 W/(m K) of tunnelling, which was calculated again with the walls' scattering added to the modes' widths. Of the heat in those grains, tunnelling aside, half is carried below 556 cm⁻¹ and nine tenths below 737, and the lowest three branches carry 27%. With tunnelling, the conductivity within such a grain is 0.94 W/(m K) along a, 1.02 along b and 1.02 along c. Tunnelling isn't calculated again for the mean values without four-phonon scattering and with one isotope of each element, but is held at 0.89 W/(m K).", "By the fitted force constants, the lowest optical mode at Γ is 38 cm⁻¹, with 47% of its kinetic energy on O (29% on O4 and 12% on O3), 37% on K and 16% on S; and the lowest mode of the waves that double the cell, at the zone-boundary point q = (1, 0, 0), is 26 cm⁻¹, with 47% of its kinetic energy on K, 42% on O (20% on O3 and 18% on O4) and 11% on S. Under 40 cm⁻¹ the fit can be off by tens of cm⁻¹, and can hide a weak instability. A mode can be low because its atoms are heavy, so these shares needn't show which atom is held most loosely.", "At 600 K its phonons are strongly damped. Heat then also shifts their frequencies, which is left out, and can change the value by a third or more. The widths and the four-phonon share may be too high, and the conductivity too low, since the crystal has stiff bonds, with phonons up to 1341 cm⁻¹, and where such bonds swing, as in a molecular ion, this method can overstate four-phonon scattering.", "A separate calculation of its harmonic spectrum, by frozen waves, found no imaginary mode at its own wavevectors."]}, "run_times": {"this_property": ["Drawing of randomly displaced supercells: 3 s on 4 vCPUs (AMD EPYC).", "r²SCAN single point, 74 runs: from 5 s (110 atoms, 2 k-points) to 31 s (110 atoms, 4 k-points) on 16 vCPUs (AMD EPYC), summing to 15 min.", "r²SCAN DFPT permittivity and Born charges with their ground state (22 atoms, 36 k-points, further k-points of its own for the field's response): 15 s on 16 vCPUs (AMD EPYC).", "phono3py and FourPhonon, phonon Boltzmann transport with three-phonon scattering and randomly sampled four-phonon processes, after a fit of force constants to given forces (22 atoms, 294 three-phonon q-points): 6.0 min on 16 vCPUs (Intel Xeon).", "Together these used 5.7 vCPU-hours."]}}